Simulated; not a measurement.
{"formula": "Mn3NiRh4", "space_group": "Pmmm", "property": "magnetocrystalline anisotropy and orbital moments", "method": {"name": "r²SCAN with spin–orbit coupling, in the projected form, by second variation, summed by tetrahedra", "program": "dft", "known_error": "On 20 ferromagnetic metals in our tests, given their measured structures and orders, it had the measured easy direction for 16 and the anisotropy constant within a factor of two for 10, but another order can reverse its sign. r²SCAN has no unique form for spins that can tilt. On 60 random magnets with small cells, in the DFT code but with smearing, older PAW data and coarser k-meshes, the spin–orbit part in its multicollinear form, which we trust less, differed from the projected form's by a median of 21%, and had the other sign for 6. In the projected form, second variation came within 10% of self-consistent runs for 56 of the 58 of those that had both."}, "notes": ["The anisotropy field is 2K/M, the magnetic hardness is √(K/μ₀M²), and the bound on the energy product is for a coercivity as large as that field.", "The anisotropy is for 0 K, and includes the dipolar energy. We haven't tested the orbital moments against measurements.", "The remaining notes are on the crystal's structure and ground state.", "A non-collinear magnetic order, of which none was calculated, may be lower.", "r²SCAN can give a metal moments that are too large, or that the real one lacks, and can choose the wrong order.", "r²SCAN's large moments on Mn made several metals' volumes over 5% too large in our tests."], "caution": "The crystal's structure or ground state is in some doubt; see the notes after the results.", "structure": {"cell": {"a": 3.561, "b": 3.854, "c": 7.726}, "sites": [["Mn", "1a", 0, 0, 0], ["Mn", "2r", 0, 0.5, 0.258], ["Ni", "1c", 0, 0, 0.5], ["Rh", "1f", 0.5, 0.5, 0], ["Rh", "1h", 0.5, 0.5, 0.5], ["Rh", "2s", 0.5, 0, 0.2535]], "relaxed_in": "r²SCAN", "starting_structure": "a calculated one from the Alexandria database"}, "values": {"anisotropy_constant_MJ_per_m3": 1.05, "anisotropy_energy_meV_per_magnetic_atom": 0.17, "easy_axis": "b", "hard_axis": "a", "direction_is_clear_of_the_k_point_error": true, "anisotropy_field_T": 5.5, "magnetic_hardness_parameter": 2.41, "bound_on_the_energy_product_kJ_per_m3": 45, "spin_magnetisation_T": 0.48, "orbital_moments_μB": {"spins along b": {"Mn1": 0.026, "Mn2": 0.025, "Ni": 0.046, "Rh1": 0.008, "Rh2": -0.016, "Rh3": -0.012}, "spins along c": {"Mn1": 0.023, "Mn2": 0.025, "Ni": 0.036, "Rh1": 0.001, "Rh2": -0.013, "Rh3": -0.013}}}, "ground_state": {"method": "r²SCAN", "program": "dft", "energy_above_hull_meV_per_atom": 15, "magnetic_order": "ferrimagnetic", "kind_of_order_is_decided_in_this_method": false}, "notes_on_the_results": {"notes": ["In the calculated order, spins are parallel out to 2.69 Å, and opposed in all of the Mn1–Mn2 pairs at 2.77 Å and in none of the Mn1–Mn1 pairs at 3.56 Å. An element's sites are numbered as they come in the structure. The real crystal's pattern can be another.", "Spin–orbit coupling is added to the collinear state by second variation. In r²SCAN the spin moments within atomic spheres are Mn1 −3.71, Mn2 3.57, Ni 0.80, Rh1 −0.07, Rh2 0.16, Rh3 0.07 μB. The magnetic atoms are taken to be those of Mn1, Mn2 and Ni.", "The easiest direction is b. Spins along c cost 0.174 meV per magnetic atom more, and along a, the hardest, 0.279. The barrier between the first two is K = 1.05 MJ/m³, to within about 0.03 from the k-points and how they are summed.", "In meV per magnetic atom, the energy along c less that along b is made of +0.135 from spin–orbit coupling in second variation with smearing, +0.011 from removing the smearing and +0.029 from the dipolar fields between the atoms (without a sample's shape). Half the change in each element's spin–orbit energy is Mn +0.015, Ni +0.028, Rh +0.091. That splits what two elements cause together equally between them, and would add up to the first part if second order were exact.", "Orbital moments are means over a site's atoms, projected on orthogonalised (Löwdin) atomic orbitals, in second variation, and positive where parallel to the atom's spin.", "The dipolar part is summed over the spin density of the run without spin–orbit coupling. It leaves out each atom's field on itself, taking an atom to be all the points that lie nearest to it.", "In its projected form, r²SCAN sees the spin density only along the direction that is being tested, so a tilt of the spins away from that direction has no exchange field.", "The finest k-mesh has 13,230 points. The directions' energies are summed on it by tetrahedra, which have no smearing but converge more slowly with the k-mesh. The density, the spin and orbital moments and the elements' shares have a Gaussian smearing of 0.1 eV. The PAW data and the cutoff, of 528 eV, are the defaults of the DFT code.", "The remaining notes are on the crystal's structure and ground state.", "The magnetic order is undecided, since the lowest states are too close to rank with confidence."]}, "run_times": {"this_property": ["r²SCAN single point (8 atoms, 490 k-points, spin-polarised): 16 s on 8 vCPUs (Intel Xeon).", "NumPy and SciPy, dipolar sum over the spin density: 2 s on 8 vCPUs (Intel Xeon).", "r²SCAN single point with force-theorem magnetic anisotropy, continued from the converged state, 2 runs (8 atoms, 490 k-points, spin-polarised): 2.5 min (3,920-point k-mesh for the non-self-consistent bands) and 4.5 min (13,230-point k-mesh for the non-self-consistent bands) on 8 vCPUs (Intel Xeon).", "Together these used 58 vCPU-minutes."]}}